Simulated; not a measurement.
{"formula": "CaLaMgAg", "space_group": "P4mm", "property": "magnetic ordering temperature, exchange couplings and magnons", "method": {"name": "r²SCAN linear response, with a classical Monte Carlo", "program": "The DFT code and UppASD 6.0.2"}, "notes": ["The spins are turned slightly, with all the electrons free to relax, and the energy is mapped on E = −Σ J e·e over pairs of unit vectors, so a positive J favours parallel spins.", "The Curie–Weiss temperature is much rougher than an ordering temperature, and can have the wrong sign where couplings compete.", "A coupling's neighbours are the number of such pairs that an atom of its first site has, on average."], "caution": "Some of these results are doubtful; see the notes after them.", "structure": {"cell": {"a": 3.822, "c": 7.874}, "sites": [["Ca", "1a", 0, 0, 0], ["La", "1a", 0, 0, 0.463], ["Mg", "1b", 0.5, 0.5, 0.7342], ["Ag", "1b", 0.5, 0.5, 0.224]], "relaxed_in": "r²SCAN", "starting_structure": "a calculated one from the Alexandria database"}, "values": {"curie_temperature_K": 27, "mean_field_temperature_K": 58, "curie_weiss_temperature_K": 58, "model_keeps_the_order": true, "magnon_bandwidth_meV": 207, "mean_spins_with_what_they_induce_μB": {"La": 0.23}, "chief_couplings": [{"pair": "La–La", "distance_Å": 3.82, "neighbours": 4, "J_meV": 3.01}, {"pair": "La–La", "distance_Å": 5.41, "neighbours": 4, "J_meV": 0.62}, {"pair": "La–La", "distance_Å": 7.64, "neighbours": 4, "J_meV": 0.4}, {"pair": "La–La", "distance_Å": 8.55, "neighbours": 8, "J_meV": 0.16}, {"pair": "La–La", "distance_Å": 8.75, "neighbours": 8, "J_meV": -0.06}, {"pair": "La–La", "distance_Å": 11.47, "neighbours": 4, "J_meV": -0.26}]}, "ground_state": {"method": "r²SCAN", "program": "dft", "energy_above_hull_meV_per_atom": 38, "magnetic_order": "ferromagnetic", "kind_of_order_is_decided_in_this_method": false}, "notes_on_the_results": {"notes": ["No d or f shell in it has a moment of over 0.25 μB, so the model takes the atoms with the largest moments for its spins. Such moments needn't act as rigid spins, so its temperatures may be far off.", "In this calculation it is a metal.", "All of one atom's couplings add up to: La +15.1 meV. The model fades them out between 12 and 24 Å, and each sum is of the faded ones, though the chief couplings are given whole.", "In the model this order is stable against every small turn, so no spiral, canting or other order lies lower. But the DFT code, with all the couplings that its k-mesh gives and none faded out, warned that the order is unstable. So it is doubtful that the order holds, though the model keeps it.", "Moments this small change their size as they turn, which the model leaves out, so the temperatures may be wrong by a factor of two or more.", "The magnons are from linear spin-wave theory without anisotropy, and the stiffness D of ħω = Dq² is 91 meV Å², the geometric mean of three principal values that run from 68 to 110. That is an exchange stiffness A of 0.07 pJ/m. But the long waves depend too much on distant couplings for that to be given as a value. The higher magnons would be broadened by the electrons' spin flips. The model holds these small moments at a fixed size, so its magnons may be far off.", "The response is on a k-mesh of 1,183 points, with a smearing of 0.1 eV.", "A metal's distant couplings converge slowly. In our test on 142 metals of up to 16 atoms, by the force theorem, a k-mesh 1.5 times as fine, with the couplings faded out by 36 Å, changed the mean-field temperature by a median 1%. It changed those stiffnesses and magnon speeds that we would give as values by a median 3%, and one in ten by over 14%, and it reversed the order's stability against small turns in 9 of the metals.", "The remaining notes are on the crystal's structure and ground state.", "The magnetic order is undecided, since a rougher run with opposed spins, which are slight within the atomic spheres, ended near or below parallel spins and wasn't followed up. DFT often gives a metal weak moments that the real one lacks, so this one's may not be real."]}, "run_times": {"this_property": ["r²SCAN single point (4 atoms, 128 k-points, spin-polarised, light settings): 6 s on 4 vCPUs (AMD EPYC).", "r²SCAN single point with exchange couplings (4 atoms, 1,183 k-points, spin-polarised): 9.9 min on 8 vCPUs (Intel Xeon).", "UppASD, classical Heisenberg Monte Carlo temperature scan with the model's ground state and spin waves (1 spin and 243 couplings per cell, supercells of some thousands of spins): 3.5 min on 2 vCPUs (AMD EPYC).", "Together these used 87 vCPU-minutes."]}}